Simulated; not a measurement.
{"formula": "Ag5ICl8", "space_group": "I-4m2", "property": "Bader charges", "method": {"name": "r²SCAN+rVV10, with Bader's analysis of the density", "program": "our DFT code", "known_error": "In our tests on over 100 crystals, our DFT code's and VASP's mean charges of an element differed by 0.01 e in the median, and by about 0.3 e at most, in perchlorates, where our DFT code's match a calculation with all the electrons."}, "notes": ["A Bader charge is not an oxidation state: in a salt it's usually smaller, and in an alloy it also counts how the atoms share the space.", "Our own script averages the atoms' charges, and gives any maximum of the density on a bond between two like atoms of a non-metal or metalloid to those atoms.", "The values leave out spin–orbit coupling.", "The remaining notes are on the crystal's structure and ground state.", "The gap of a halide in r²SCAN+rVV10 is typically 25 to 35% too narrow, by our tests.", "With spin–orbit coupling a gap in r²SCAN+rVV10 is usually too narrow, so it needn't be nearer the real one than the gap without."], "values": {"mean_charges_e": {"Ag": 0.6, "I": 0.95, "Cl": -0.49}, "mean_basin_volumes_Å3": {"Ag": 21.4, "I": 27.4, "Cl": 27.8}}, "structure": {"cell": {"a": 10.953, "c": 5.955}, "sites": [["Ag", "2a", 0, 0, 0], ["Ag", "8h", 0.339, 0.839, 0.25], ["I", "2c", 0, 0.5, 0.25], ["Cl", "8h", 0.1653, 0.6653, 0.25], ["Cl", "8i", 0.186, 0, 0.2706]], "relaxed_in": "r²SCAN+rVV10", "starting_structure": "a calculated one from the Alexandria database"}, "ground_state": {"method": "r²SCAN+rVV10", "program": "our DFT code", "energy_above_hull_meV_per_atom": 86, "magnetic_order": "none"}, "notes_on_the_results": {"notes": ["The remaining notes are on the crystal's structure and ground state.", "The crystal's relaxation began in space group I-4 with 14 atoms in the primitive cell, and ended within 0.03 Å of the higher symmetry of space group I-4m2."]}, "run_times": {"this_property": ["Our DFT code, r²SCAN+rVV10 single point with Bader charges (14 atoms, 160 k-points): 11 s on 16 vCPUs (AMD EPYC)."]}}